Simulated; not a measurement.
{"formula": "ZnIn2TeSe3", "space_group": "P1", "property": "point defect", "of": {"defect": "In on Zn's site"}, "method": {"name": "HSE06 supercell at one k-point, with the atoms held where r²SCAN+rVV10 left them after a search in PBEsol, and corrected for its size", "program": "VASP 6.6.1, with our DFT code for the band gap and the permittivities, and pydefect 0.10.1 for the correction"}, "notes": ["Charges from +1 to −1 were calculated, in a supercell of 49 atoms whose images lie 11.0 Å apart. There, at one mean-value k-point, away from Γ, VASP relaxed eleven defect structures with PBEsol, and then, with r²SCAN+rVV10, the best at each charge that the defect held. A relaxation stops, often at its first step in the second functional, once it is predicted to gain under 4 meV more in the first or 8 meV in the second, and that gain is counted. One that runs out of steps may have up to 50 meV left. The size correction (after Kumagai and Oba) uses a static permittivity of 10.3 to 11.1 by axis.", "Only the nearest neighbours are listed, so longer bonds may be left out.", "A shallow level's depth isn't the hybrid's own, since the model takes its mass and permittivity from the study in r²SCAN.", "The remaining notes are on the crystal's structure and ground state.", "The gap in r²SCAN+rVV10 is typically 20 to 30% too narrow, by our tests."], "structure": {"cell": {"a": 5.817, "b": 5.836, "c": 7.105, "alpha": 113.3, "beta": 113.18, "gamma": 90.82}, "sites": [["Zn", "1a", 0, 0, 0], ["In", "1a", 0.2588, 0.7745, 0.5139], ["In", "1a", 0.4881, 0.5154, 0.0026], ["Te", "1a", 0.8619, 0.3536, 0.2822], ["Se", "1a", 0.0892, 0.1414, 0.7466], ["Se", "1a", 0.385, 0.9214, 0.26], ["Se", "1a", 0.6464, 0.6243, 0.7455]], "relaxed_in": "r²SCAN+rVV10", "starting_structure": "a calculated one from the Open Quantum Materials Database"}, "values": {"host_band_gap_eV": 1.66, "stable_charges": [1, 0], "transition_levels": [{"charges": "+1/0", "above_valence_band_eV": 1.64, "below_conduction_band_eV": 0.02, "kind": "shallow donor"}]}, "ground_state": {"method": "r²SCAN+rVV10", "program": "our DFT code", "energy_above_hull_meV_per_atom": 9, "magnetic_order": "none"}, "notes_on_the_results": {"notes": ["VASP then ran HSE06 on three of the defect's structures and on the perfect cell, with the atoms held. Those are the states that were stable in r²SCAN or might become so, and the hybrid hasn't tested any other charge. The valence-band top is the perfect cell's highest level, moved by r²SCAN's step from its k-point to the true top, and the gap of 1.7 eV is HSE06's by our DFT code. These values leave out spin–orbit coupling, which narrows the ground state's gap by 0.10 eV.", "As the Fermi level rises through the gap, the defect's charge goes from +1 to 0. (+1/0) is shallow: no deeper state of its electron was found, and a hydrogen-like model with a calculated band mass of 0.15 free-electron masses binds it by roughly 0.018 eV. No negative state was found to be stable in the gap (though the crossing (+1/−1) lies only 0.32 eV inside the conduction band).", "Counting from the valence-band top, the study from r²SCAN+rVV10's energies, in the same gap, has (+1/0) shallow, about 0.018 eV from the conduction-band bottom by a hydrogen-like model.", "At a charge of +1, it has 3 Se at 2.61 Å and 1 Te at 2.77 Å, where Zn had 3 Se at 2.47 Å and 1 Te at 2.64 Å."], "on_the_method": {"known_error": "This sort of defect wasn't checked systematically, but donors' levels deeper than 0.1 eV were 0.3 eV from measured ones on average, and anion vacancies' 0.5 eV."}}, "run_times": {"this_property": ["Our DFT code, r²SCAN single point (7 atoms, 4×4×4 k-mesh): 17 s on 4 vCPUs (AMD EPYC).", "Our DFT code, r²SCAN single point (7 atoms, 240 k-points): 18 s on 16 vCPUs (AMD EPYC).", "Our DFT code, r²SCAN single point with band energies (7 atoms, 4×4×4 k-mesh, bands at 196 k-points): 18 s on 16 vCPUs (AMD EPYC).", "Our DFT code, r²SCAN single point with band energies (7 atoms, 4×4×4 k-mesh, bands at 7 k-points): 17 s on 4 vCPUs (AMD EPYC).", "Our DFT code, HSE06 single point with band energies (7 atoms, 100 k-points, bands at 2 k-points): 4.0 min on 16 vCPUs (AMD EPYC).", "Our DFT code, r²SCAN single point with band energies (7 atoms, 100 k-points, bands at 4 k-points): 18 s on 4 vCPUs (AMD EPYC).", "Our DFT code, r²SCAN DFPT Γ-point phonons, permittivity and Born charges with their ground state (7 atoms, 150 k-points, 648-point k-mesh for the density and further k-points of its own for the field's response): 4.7 min on 16 vCPUs (AMD EPYC).", "pydefect, finite-size charge corrections, 17 runs: 2 to 4 s each on 4 vCPUs, summing to 43 s.", "Its runs, timed or not, include those on the perfect crystal, and the semilocal search for the defect's structures."]}}